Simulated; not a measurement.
{"formula": "Y2Ti2O5Te2", "space_group": "I4/mmm", "property": "lattice thermal conductivity", "of": {"temperature_K": 600}, "method": {"name": "the phonons' Boltzmann equation with three-phonon, four-phonon and isotope scattering but none by electrons, and wave-like tunnelling between branches, on forces from r²SCAN+rVV10", "program": "The DFT code, phono3py 4.13 and FourPhonon 1.3, with our own scripts for the force constants", "known_error": "In our test on six metals, against the lattice's part in published calculations that have the electrons' scattering, three came within 15% and three were about 2 to 4 times too high, and four carbides and nitrides that we checked for their high values were 4 to 9 times too high."}, "notes": ["The crystal is taken as perfectly ordered, and any mixing of its elements on one kind of site, as in a solid solution, would usually lower the conductivity, and greatly if their masses differ widely.", "The conductivity is a mean over directions, for the perfect lattice as it is at 0 K, whether or not that survives to this temperature.", "The force constants were fitted to the forces in 80 randomly displaced supercells, without the long-range forces of Born charges, which need a gap.", "The strongest bonds set the cubic forces' share, which says little of a loosely held atom.", "The carriers' medians are weighted by the heat that each mode carries, and that of the free path needn't be the product of the other two. These medians follow whichever modes still carry the heat, so more scattering can raise them.", "Branches are counted from the lowest at each wavevector.", "The phonons' mesh has 726 wavevectors, and a listed mode's share of the heat is that of all its equivalent wavevectors together. The modes nearest Γ also stand for the longer waves that the mesh misses, so their shares, and those of the lowest frequencies, depend on the mesh.", "Tunnelling between branches is in the conductivity, and is left out of the shares of the heat and of the medians.", "An element's sites are numbered in the order in which the structure lists them.", "The heat capacity and the diffusivity too are the vibrations' alone.", "The supercells' electrons are smeared by 0.2 eV, which weakens any anomaly that comes from the Fermi surface.", "Wavevectors q are in the reciprocal axes of the conventional cell.", "The values leave out spin–orbit coupling."], "caution": "Some of these results are doubtful; see the notes after them.", "values": {"conductivity_W_per_m_K": 3.0, "conductivity_by_axis_W_per_m_K": {"a": 4.0, "b": 4.0, "c": null}, "isotopically_pure_conductivity_W_per_m_K": 3.0, "conductivity_in_100_nm_grains_W_per_m_K": 2.4, "frequency_below_which_heat_is_carried_in_100_nm_grains_cm-1": {"50%": 72, "90%": 346}, "percent_of_heat_by_the_lowest_three_branches_in_100_nm_grains": 48, "lattice_thermal_diffusivity_mm2_per_s": 1.4, "isochoric_heat_capacity_MJ_per_m3_K": 2.2, "heat_carriers": {"median_free_path_nm": 13, "median_speed_km_per_s": 2.5, "median_lifetime_ps": 5.0, "percent_of_heat_capacity_that_carries_half_the_heat": 1.4}, "frequency_below_which_heat_is_carried_cm-1": {"50%": 56, "90%": 319}, "percent_of_heat_by_frequency_cm-1": {"0 to 50": 45, "50 to 100": 28, "100 to 150": 6, "150 to 200": 2, "200 to 250": 3, "250 to 300": 4, "300 to 350": 4, "350 to 400": 4, "over 400": 4}, "percent_of_heat_by_branch": {"1": 27, "2": 18, "3": 13, "4": 7, "5": 6, "6": 4, "7 to 33": 25}, "modes_that_carry_the_most_heat": [{"branch": 2, "at": "q = (1/11, 0, 1/3)", "equivalent_wavevectors": 8, "frequency_cm-1": 32, "speed_km_per_s": 3.5, "lifetime_ps": 19, "percent_of_heat": 3.8}, {"branch": 1, "at": "q = (1/11, 0, 0)", "equivalent_wavevectors": 4, "frequency_cm-1": 18, "speed_km_per_s": 2.5, "lifetime_ps": 59, "percent_of_heat": 3.6}, {"branch": 1, "at": "q = (1/11, 0, 1/3)", "equivalent_wavevectors": 8, "frequency_cm-1": 18, "speed_km_per_s": 2.2, "lifetime_ps": 45, "percent_of_heat": 3.5}, {"branch": 2, "at": "q = (1/11, 0, 0)", "equivalent_wavevectors": 4, "frequency_cm-1": 31, "speed_km_per_s": 3.6, "lifetime_ps": 20, "percent_of_heat": 2.6}, {"branch": 3, "at": "q = (1/11, 0, 1/3)", "equivalent_wavevectors": 8, "frequency_cm-1": 45, "speed_km_per_s": 4.0, "lifetime_ps": 7.7, "percent_of_heat": 2.0}, {"branch": 1, "at": "q = (1/11, 1/11, 1/3)", "equivalent_wavevectors": 8, "frequency_cm-1": 26, "speed_km_per_s": 2.4, "lifetime_ps": 25, "percent_of_heat": 2.0}, {"branch": 2, "at": "q = (1/11, 0, 2/3)", "equivalent_wavevectors": 8, "frequency_cm-1": 35, "speed_km_per_s": 3.3, "lifetime_ps": 16, "percent_of_heat": 2.0}, {"branch": 1, "at": "q = (2/11, 1/11, 1/3)", "equivalent_wavevectors": 16, "frequency_cm-1": 43, "speed_km_per_s": 2.7, "lifetime_ps": 12, "percent_of_heat": 1.8}], "heat_capacity_weighted_anharmonic_linewidth_percent_of_frequency": 6.5, "cubic_forces_at_classical_thermal_displacements_percent_of_harmonic": 25, "four_phonon_percent_of_heat_carrying_phonons_scattering": 10, "tunnelling_percent_of_conductivity": 12}, "structure": {"cell": {"a": 3.832, "c": 26.764}, "sites": [["Y", "4e", 0, 0, 0.3633], ["Ti", "4e", 0, 0, 0.0671], ["O", "2a", 0, 0, 0], ["O", "8g", 0, 0.5, 0.0836], ["Te", "4e", 0, 0, 0.1928]], "relaxed_in": "r²SCAN+rVV10", "starting_structure": "a calculated one from the Alexandria database"}, "ground_state": {"method": "r²SCAN+rVV10", "program": "dft", "energy_above_hull_meV_per_atom": 56, "magnetic_order": "none"}, "notes_on_the_results": {"notes": ["The lowest value by direction isn't settled, since much of it is tunnelling between modes, which this method overestimates across weakly bound layers or chains. So only the highest counts as a value.", "In r²SCAN+rVV10 the crystal has no gap, or one of under 0.1 eV. Heat that electrons carry, which is most of a good metal's, is left out, and so is their scattering of phonons. In our test, InAs, InSb and black phosphorus, whose calculated gaps are under 0.1 eV, came within 13% of their measured conductivities. Cu, TiC and θ-TaN came within 15% of the lattice's part in published calculations that have that scattering, but W was 4 times as high. Al was about 2 to 3.5 times as high as published even without it. TiN, HfN, TaC and NbC, which were checked for their high values, were 4 to 9 times as high as published lattice parts.", "The conductivity would be 12% higher without four-phonon scattering, and 2% lower in the relaxation-time approximation.", "Our own correction for the longest sound waves, which phono3py's mesh samples poorly, gives 8% of the conductivity.", "The grains' walls are taken to scatter every phonon. The conductivity in grains includes 0.36 W/(m K) of tunnelling, which was calculated again with the walls' scattering added to the modes' widths.", "Tunnelling isn't calculated again for the mean values without four-phonon scattering and with one isotope of each element, but is held at 0.35 W/(m K).", "By the fitted force constants, the lowest optical mode at Γ is 38 cm⁻¹, moving the atoms mostly perpendicular to c, with 48% of its kinetic energy on Te, 31% on Y and 12% on Ti; and the lowest mode of the waves that double the cell, at the zone-boundary point q = (0, 0, 1), is 21 cm⁻¹, moving the atoms mostly perpendicular to c, with 39% of its kinetic energy on Te, 30% on Y, 17% on Ti and 14% on O (11% on O2). Under 40 cm⁻¹ the fit can be off by tens of cm⁻¹, and can hide a weak instability. A mode can be low because its atoms are heavy, so these shares needn't show which atom is held most loosely.", "At 600 K its phonons are strongly damped. Heat then also shifts their frequencies, which is left out, and can change the value by a third or more.", "A separate calculation of its harmonic spectrum, by frozen waves, found no imaginary mode at its own wavevectors.", "The remaining notes are on the crystal's structure and ground state.", "The ground state's bands, in r²SCAN+rVV10, touch or overlap only slightly, and that functional can close a real gap."]}, "run_times": {"this_property": ["Drawing of randomly displaced supercells: 1 s on 4 vCPUs (AMD EPYC).", "r²SCAN+rVV10 single point, 84 runs: from 10 s (33 atoms, 30 k-points) to 53 s (55 atoms, 48 k-points) on 16 vCPUs (AMD EPYC), summing to 35 min.", "phono3py and FourPhonon, phonon Boltzmann transport with three-phonon scattering and randomly sampled four-phonon processes, after a fit of force constants to given forces (11 atoms, 726 three-phonon q-points): 3.9 min on 16 vCPUs (AMD EPYC).", "Together these used 10 vCPU-hours."]}}